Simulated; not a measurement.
{"material": "amorphous SiO₂/largely crystalline HfO₂ with an oxide layer of Sr", "family": "dipole layers between amorphous silica and largely crystalline hafnia", "design": {"dopant": "Sr", "codopant": null, "share": 50}, "added_cations_1e14_per_cm2": {"Sr": 7.26}, "method": "Learned potentials made this structure. NEP89 quenched the two films, and PET-MAD relaxed them, and then, with every mass set to 25 u, melted the middle of the stack at 5000 K, held it at 3200 K for 4.5 ps, cooled it to 1400 K in 9 ps and then to 100 K, and relaxed it. r²SCAN at 500 eV (PAW, Γ point, dipole correction) then relaxed it for up to 12 steps, towards 0.12 eV/Å. Atoms tagged 0 stayed where the potentials put them, and those tagged 2 moved as one body. The undoped stacks' and crystalline oxides' values were calculated beforehand in the DFT code, with the same PAW files. A threshold shift is the vacuum step of a blank, which is the same stack with a layer of HfO₂, less this stack's.", "check_against_measurements": "This method missed its check: for six elements, differences between mean shifts were 0.32 V off, where 0.25 was allowed and predicting no change gives 0.44. That supports a large change's direction, and not its size. The other quantities are unchecked. Measured with Sr alone, in other stacks: the most negative of five caps of unknown dose (Kirsch et al., Applied Physics Letters, 2008), whose shifts were 0.25 to 0.6 V in size (Sivasubramani et al., VLSI Symposium 2007).", "limits": "There is no silicon channel, gate metal or fixed charge, and the layer was put at the interface by hand. The potentials have no explicit long-range electrostatics. PET-MAD's energies favour large dipoles more than r²SCAN's do, so it probably exaggerates differences between layers. The slab's free faces can set its gap. The melt's height is fixed by an assumed volume for each oxide, which the added thickness mostly repeats.", "note": "This is one small glass. Its step scatters from glass to glass by 0.6 to 1.2 V, depending on the layer, so only the mean of many is a prediction. A state's shares are as the DFT code divides it among the atoms, and another division would give other shares.", "zero_of_the_shifts": "The blank only adds HfO₂ to HfO₂, which should shift nothing, yet its vacuum step lies 0.26 ± 0.05 V from that of the stack with no layer, for an unknown cause. So the zero of these shifts is unsure by about that much, and those from the blank were mostly more negative than the measured ones.", "threshold_shift_of_all_cells_V": {"mean": -1.185, "standard_error": 0.085, "cells": 127, "mean_from_the_stack_with_no_layer": -0.909}, "r2SCAN": {"vacuum_step_hafnia_less_silica_eV": -1.322, "slab_gap_eV": 3.84, "highest_filled_state_shares": {"Si": 0.04, "O": 0.93, "Hf": 0.0, "Sr": 0.03}, "lowest_empty_state_shares": {"Si": 0.03, "O": 0.56, "Hf": 0.25, "Sr": 0.17}, "threshold_shift_V": -0.294, "largest_force_left_eV_per_angstrom": 0.302, "dopants": {"Sr": {"effective_coordination_number": 5.2, "oxygen_bond_angstrom": 2.541, "share_of_its_oxygens_on_Si": 0.62, "share_of_its_oxygens_on_Hf": 0.56}}, "Si_O_Si_bridges": 42, "oxygens_on_one_Si": 14, "O_O_bonds": 0}, "structure_from_the_learned_potentials": {"cell_angstrom": [10.5, 10.5, 29.0], "elements": "Si O Si O O O O O O Si O O O O Si Si O Si O Si O O O O Si O Si Si O O Si O O Si Si Si O O O Si O Si O O O Si Si Si Si O O O O O O O O O O O Si Si O O Si O O Si O O O O Hf O O O O O O O O O O O Hf Hf Hf O Hf O O O O O Hf Hf O O Hf O Hf O O O Hf O O O O Hf Hf O O Hf O O O O Hf Hf O O Hf Hf O O Hf O O Hf O O O Hf Hf O O O Hf O Hf O Hf O Sr O Sr O O O Sr Sr O O O Sr Sr Sr Sr O", "tags": "1110101011001010111000011000011000001001101011011110011011100010000111001111212221121112122211122121222212112221222121112112111221111221122122221111111111111111", "positions_angstrom": [[6.348, 9.476, 10.769], [10.382, 0.886, 10.256], [3.671, 9.944, 11.532], [9.895, 1.526, 6.158], [8.036, 5.554, 16.349], [2.95, 8.216, 5.436], [2.07, 9.74, 12.204], [3.954, 6.67, 8.861], [9.195, 8.153, 16.914], [1.506, 8.369, 12.857], [7.539, 0.433, 5.389], [5.524, 9.154, 5.361], [1.717, 7.091, 11.778], [8.316, 4.594, 7.802], [7.253, 0.206, 13.292], [4.426, 3.384, 8.684], [5.19, 0.055, 10.894], [7.256, 4.258, 9.015], [1.806, 2.561, 10.407], [0.412, 2.685, 6.701], [1.203, 8.597, 7.347], [1.874, 0.763, 8.325], [1.94, 2.366, 6.285], [7.508, 5.504, 10.059], [8.425, 5.524, 11.404], [10.326, 4.081, 6.136], [7.068, 9.426, 5.831], [8.041, 10.284, 8.431], [0.317, 2.795, 8.33], [5.729, 8.165, 9.968], [3.145, 2.682, 11.286], [9.375, 7.399, 7.381], [2.1, 6.208, 6.93], [9.219, 7.242, 5.764], [4.06, 9.236, 6.09], [2.875, 1.327, 7.135], [3.032, 3.77, 12.472], [3.12, 4.274, 8.355], [8.546, 5.795, 5.439], [8.618, 7.033, 15.919], [7.089, 9.317, 12.266], [1.636, 7.568, 6.157], [7.699, 6.563, 12.415], [5.764, 4.244, 8.33], [8.483, 4.041, 12.1], [7.278, 2.933, 11.748], [8.265, 1.59, 6.266], [4.299, 8.284, 9.114], [0.669, 6.797, 10.528], [4.382, 3.106, 10.278], [7.618, 10.028, 9.936], [0.289, 7.352, 5.231], [3.415, 0.221, 6.092], [9.951, 5.967, 11.172], [3.287, 9.093, 10.075], [9.588, 9.929, 8.095], [8.581, 10.151, 14.051], [7.275, 2.989, 10.089], [10.398, 8.669, 12.725], [7.849, 1.303, 7.845], [10.303, 8.498, 8.145], [2.657, 5.803, 8.405], [1.521, 5.874, 9.536], [7.112, 9.356, 7.463], [8.732, 4.411, 6.258], [4.313, 8.902, 7.642], [8.168, 8.371, 5.23], [0.907, 1.664, 9.356], [6.045, 3.433, 12.637], [0.063, 8.035, 9.688], [4.19, 2.051, 7.781], [7.878, 3.098, 5.765], [4.268, 9.749, 18.421], [9.63, 6.841, 14.64], [0.76, 8.34, 19.385], [5.736, 8.575, 17.822], [0.807, 4.26, 23.769], [6.438, 3.475, 18.487], [4.309, 4.261, 23.769], [0.808, 9.51, 23.77], [9.56, 1.851, 21.76], [4.286, 0.561, 20.129], [7.336, 7.727, 15.049], [7.809, 9.509, 23.769], [2.219, 2.53, 16.661], [4.442, 4.65, 18.368], [6.057, 7.404, 19.542], [4.31, 9.509, 23.77], [2.553, 7.256, 19.531], [6.059, 9.827, 21.95], [6.057, 1.854, 21.76], [9.56, 9.826, 21.949], [7.839, 8.448, 19.539], [5.674, 0.743, 17.96], [0.672, 4.772, 18.326], [2.558, 8.359, 23.34], [4.305, 7.069, 23.707], [4.282, 8.435, 19.97], [9.56, 3.11, 23.342], [9.338, 3.564, 18.762], [4.309, 5.694, 22.24], [7.811, 4.26, 23.77], [7.811, 7.068, 23.71], [4.31, 1.82, 23.717], [9.534, 7.436, 19.684], [2.558, 4.578, 21.951], [2.888, 8.422, 17.79], [2.746, 0.787, 17.869], [9.56, 4.574, 21.947], [6.059, 3.109, 23.343], [9.56, 8.358, 23.341], [9.707, 0.675, 17.779], [0.809, 7.068, 23.714], [4.31, 0.447, 22.244], [2.553, 7.105, 21.756], [0.88, 5.837, 20.13], [0.81, 1.819, 23.716], [2.592, 5.641, 18.179], [7.843, 4.919, 18.301], [8.623, 8.122, 13.421], [2.561, 1.857, 21.762], [7.795, 1.04, 19.977], [9.648, 1.664, 19.408], [2.559, 3.111, 23.344], [0.822, 0.725, 20.158], [2.112, 1.647, 14.991], [2.568, 1.69, 19.714], [6.06, 4.577, 21.952], [6.06, 7.102, 21.758], [5.943, 1.849, 19.54], [7.759, 5.9, 20.068], [4.113, 3.064, 19.551], [3.899, 3.571, 16.604], [7.81, 0.444, 22.242], [0.808, 5.696, 22.24], [2.04, 7.944, 14.298], [5.985, 5.948, 18.066], [7.809, 1.818, 23.712], [0.81, 0.446, 22.243], [4.336, 5.892, 20.069], [7.811, 5.693, 22.24], [9.562, 7.102, 21.758], [6.059, 8.359, 23.34], [2.56, 9.83, 21.953], [6.611, 5.189, 14.333], [3.391, 1.18, 11.936], [4.336, 6.22, 11.726], [1.35, 2.904, 18.712], [9.643, 6.058, 18.22], [5.991, 0.393, 14.224], [2.12, 5.436, 14.438], [4.593, 8.337, 14.772], [4.331, 8.757, 12.47], [4.479, 6.076, 14.074], [7.759, 1.454, 12.322], [4.339, 2.149, 14.025], [0.176, 0.799, 12.513], [0.827, 9.454, 17.117], [7.635, 9.977, 17.215], [1.051, 4.189, 16.406]]}, "structure_after_r2SCAN": {"cell_angstrom": [10.5, 10.5, 29.0], "elements": "Si O Si O O O O O O Si O O O O Si Si O Si O Si O O O O Si O Si Si O O Si O O Si Si Si O O O Si O Si O O O Si Si Si Si O O O O O O O O O O O Si Si O O Si O O Si O O O O Hf O O O O O O O O O O O Hf Hf Hf O Hf O O O O O Hf Hf O O Hf O Hf O O O Hf O O O O Hf Hf O O Hf O O O O Hf Hf O O Hf Hf O O Hf O O Hf O O O Hf Hf O O O Hf O Hf O Hf O Sr O Sr O O O Sr Sr O O O Sr Sr Sr Sr O", "tags": "1110101011001010111000011000011000001001101011011110011011100010000111001111212221121112122211122121222212112221222121112112111221111221122122221111111111111111", "positions_angstrom": [[6.316, 9.512, 10.761], [10.337, 0.898, 10.217], [3.632, 9.965, 11.509], [9.895, 1.526, 6.158], [7.47, 5.602, 15.943], [2.95, 8.216, 5.436], [2.003, 9.767, 12.11], [3.954, 6.67, 8.861], [8.392, 8.352, 17.088], [1.413, 8.448, 12.821], [7.539, 0.433, 5.389], [5.524, 9.154, 5.361], [1.593, 7.123, 11.795], [8.316, 4.594, 7.802], [7.228, 0.333, 13.269], [4.426, 3.384, 8.684], [5.138, 0.071, 10.813], [7.25, 4.286, 9.0], [1.799, 2.536, 10.393], [0.412, 2.685, 6.701], [1.203, 8.597, 7.347], [1.874, 0.763, 8.325], [1.94, 2.366, 6.285], [7.463, 5.553, 10.026], [8.405, 5.589, 11.343], [10.326, 4.081, 6.136], [7.068, 9.426, 5.831], [8.041, 10.284, 8.431], [0.317, 2.795, 8.33], [5.728, 8.177, 9.976], [3.135, 2.672, 11.27], [9.375, 7.399, 7.381], [2.1, 6.208, 6.93], [9.219, 7.242, 5.764], [4.06, 9.236, 6.09], [2.875, 1.327, 7.135], [2.99, 3.779, 12.427], [3.12, 4.274, 8.355], [8.546, 5.795, 5.439], [8.247, 7.106, 16.013], [7.036, 9.443, 12.285], [1.636, 7.568, 6.157], [7.828, 6.724, 12.335], [5.764, 4.244, 8.33], [8.303, 4.161, 12.14], [7.217, 2.956, 11.71], [8.265, 1.59, 6.266], [4.308, 8.28, 9.111], [0.628, 6.782, 10.506], [4.374, 3.098, 10.266], [7.602, 10.032, 9.934], [0.289, 7.352, 5.231], [3.415, 0.221, 6.092], [9.956, 5.839, 11.054], [3.266, 9.041, 10.075], [9.588, 9.929, 8.095], [8.52, 10.269, 14.101], [7.307, 3.021, 10.064], [10.308, 8.731, 12.745], [7.849, 1.303, 7.845], [10.303, 8.498, 8.145], [2.657, 5.803, 8.405], [1.57, 5.89, 9.573], [7.112, 9.356, 7.463], [8.732, 4.411, 6.258], [4.313, 8.902, 7.642], [8.168, 8.371, 5.23], [0.892, 1.652, 9.344], [5.914, 3.314, 12.554], [0.031, 8.023, 9.685], [4.19, 2.051, 7.781], [7.878, 3.098, 5.765], [3.628, 9.788, 17.896], [9.524, 7.246, 14.984], [0.146, 8.377, 18.902], [5.171, 8.696, 17.313], [0.166, 4.28, 23.208], [5.755, 3.516, 17.886], [3.667, 4.28, 23.208], [0.167, 9.529, 23.209], [8.919, 1.87, 21.199], [3.66, 0.597, 19.57], [7.121, 7.857, 14.939], [7.167, 9.528, 23.208], [1.445, 2.464, 16.137], [3.788, 4.696, 17.843], [5.428, 7.494, 19.049], [3.668, 9.528, 23.208], [1.897, 7.281, 18.988], [5.418, 9.846, 21.389], [5.416, 1.872, 21.199], [8.918, 9.845, 21.388], [7.103, 8.541, 19.368], [4.954, 0.853, 17.351], [0.012, 4.808, 17.774], [1.917, 8.378, 22.779], [3.664, 7.088, 23.146], [3.636, 8.475, 19.442], [8.918, 3.129, 22.781], [8.704, 3.659, 18.259], [3.668, 5.713, 21.678], [7.17, 4.279, 23.209], [7.17, 7.087, 23.149], [3.669, 1.838, 23.156], [8.823, 7.586, 19.097], [1.917, 4.597, 21.39], [2.284, 8.434, 17.265], [2.073, 0.794, 17.345], [8.918, 4.593, 21.386], [5.418, 3.128, 22.782], [8.918, 8.377, 22.78], [9.204, 0.848, 17.162], [0.168, 7.087, 23.153], [3.669, 0.466, 21.683], [1.912, 7.124, 21.195], [0.258, 5.839, 19.546], [0.168, 1.838, 23.154], [1.946, 5.7, 17.523], [7.17, 4.92, 17.811], [8.538, 8.263, 13.483], [1.919, 1.876, 21.201], [7.169, 1.137, 19.305], [9.065, 1.735, 18.841], [1.918, 3.13, 22.783], [0.19, 0.747, 19.609], [1.508, 1.554, 14.489], [1.927, 1.726, 19.173], [5.419, 4.596, 21.391], [5.418, 7.121, 21.197], [5.286, 1.889, 18.966], [7.188, 5.973, 19.5], [3.474, 3.108, 19.02], [3.118, 3.564, 16.105], [7.169, 0.463, 21.681], [0.167, 5.715, 21.679], [1.926, 8.032, 14.266], [5.328, 6.014, 17.567], [7.168, 1.837, 23.151], [0.169, 0.466, 21.682], [3.636, 5.9, 19.519], [7.17, 5.712, 21.679], [8.921, 7.121, 21.197], [5.418, 8.378, 22.779], [1.919, 9.849, 21.392], [6.462, 5.267, 13.898], [3.391, 1.181, 11.933], [3.965, 6.218, 11.648], [0.676, 2.952, 18.238], [9.038, 6.176, 17.54], [6.012, 0.602, 14.247], [1.984, 5.535, 14.575], [4.442, 8.243, 14.789], [4.293, 8.825, 12.485], [4.289, 6.06, 13.96], [7.8, 1.522, 12.285], [4.156, 2.209, 14.072], [0.15, 0.916, 12.493], [0.218, 9.409, 16.534], [7.03, 10.291, 16.54], [0.319, 4.121, 15.881]]}, "run_times": ["melt and quench of 2 cells with the learned potential PET-MAD, 64 runs (160 atoms): 2,060 to 5,392 s each on 4 vCPUs (AMD EPYC, Intel Xeon).", "r²SCAN relaxation, 127 runs (160 atoms): 83 to 706 s each on 16 vCPUs (AMD EPYC, Intel Xeon).", "HSE06 single point, 4 runs (160 atoms): 406 to 810 s each on 16 vCPUs (AMD EPYC, Intel Xeon)."]}